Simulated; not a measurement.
{"formula": "HfVNi2Cu2Al2", "space_group": "P-4m2", "property": "altermagnetism and spin splitting", "method": {"name": "r²SCAN", "program": "dft", "known_error": "Its classing of a given order agreed with a second analysis for all 137 antiferromagnets in our tests, so it is as sure as the calculated order and structure."}, "notes": ["In the calculated order, spins are opposed in half of the V–V pairs at 4.20 Å and in all at 5.93 Å. The real crystal's pattern can be another.", "The values leave out spin–orbit coupling."], "caution": "The crystal's structure or ground state is in some doubt; see the notes after the results.", "values": {"is_altermagnet": false, "largest_spin_moment_within_a_sphere_μB": 0.48}, "structure": {"cell": {"a": 4.195, "c": 6.009}, "sites": [["Hf", "1a", 0, 0, 0], ["V", "1c", 0.5, 0.5, 0.5], ["Ni", "2g", 0, 0.5, 0.2705], ["Cu", "2g", 0, 0.5, 0.7301], ["Al", "1b", 0.5, 0.5, 0], ["Al", "1d", 0, 0, 0.5]], "relaxed_in": "r²SCAN", "starting_structure": "a calculated one from the Open Quantum Materials Database"}, "ground_state": {"method": "r²SCAN", "program": "dft", "energy_above_hull_meV_per_atom": 67, "magnetic_order": "antiferromagnetic", "kind_of_order_is_decided_in_this_method": false}, "notes_on_the_results": {"notes": ["It isn't an altermagnet, since a translation takes one spin's atoms to the other's, which makes the two spins' bands the same at every k-point. None of the orders that were searched is one.", "The remaining notes are on the crystal's structure and ground state.", "The magnetic order is undecided, since the lowest states are too close to rank with confidence. Only some starts reach its moments, and DFT often gives such a metal moments that the real one lacks, so this one's may not be real."]}}